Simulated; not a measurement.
{"formula": "NiRuSn4", "space_group": "I4/mcm", "property": "Bader charges", "method": {"name": "r²SCAN, with Bader's analysis of the density", "program": "our DFT code", "known_error": "In our tests on over 100 crystals, our DFT code's and VASP's mean charges of an element differed by 0.01 e in the median, and by about 0.3 e at most, in perchlorates, where our DFT code's match a calculation with all the electrons."}, "notes": ["A Bader charge is not an oxidation state: in a salt it's usually smaller, and in an alloy it also counts how the atoms share the space.", "Our own script averages the atoms' charges, and gives any maximum of the density on a bond between two like atoms of a non-metal or metalloid to those atoms.", "Electrons between the atoms, as in an electride, count as an atom's unless the density has a maximum there.", "The values leave out spin–orbit coupling.", "The remaining notes are on the crystal's structure and ground state.", "r²SCAN puts grey tin, the reference for Sn, about 0.1 eV per atom too far below white tin, the metal (against the real difference in Mehl et al., arXiv:2010.07168). So a metal's formation energy can be about 0.1 eV too high for each Sn atom, as our fit to measured intermetallics also finds, with a wide scatter. That changes its energy above the hull only where elemental Sn is a competing phase."], "values": {"mean_charges_e": {"Ni": -0.22, "Ru": -0.79, "Sn": 0.25}, "mean_basin_volumes_Å3": {"Ni": 14.4, "Ru": 18.4, "Sn": 20.9}}, "structure": {"cell": {"a": 6.434, "c": 11.274}, "sites": [["Ni", "4c", 0, 0, 0], ["Ru", "4a", 0, 0, 0.25], ["Sn", "16l", 0.1621, 0.6621, 0.1304]], "relaxed_in": "r²SCAN", "starting_structure": "a calculated one from the Alexandria database"}, "ground_state": {"method": "r²SCAN", "program": "our DFT code", "energy_above_hull_meV_per_atom": 91, "magnetic_order": "none"}, "run_times": {"this_property": ["Our DFT code, r²SCAN single point with Bader charges (12 atoms, 432 k-points): 58 s on 4 vCPUs (Intel Xeon)."]}}